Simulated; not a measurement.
{"material": "amorphous Mg₀.₆Ba₀.₄O₁ on Si", "family": "amorphous insulators on silicon, germanium and other cubic channels", "design": {"channel": "Si", "host": "Mg", "guest": "Ba", "share": 0.4, "nitrogen": 0}, "what": "one periodic stack of amorphous Mg₀.₆Ba₀.₄O₁ and Si(001), with two interfaces", "formula": "Ba24Mg36O76Si88", "method": "A stack is periodic, with two abrupt interfaces on Si(001), and has no native oxide, interlayer, hydrogen or fixed charge. The insulator has just enough extra anions to take the electrons of the faces' cut bonds. The insulator was melted and quenched between the faces by the learned potential PET-MAD, with every mass set to 25 u, under restraints that keep the channel whole, its back bonds free of anions, the anions apart and the film unpolarised. Then r²SCAN relaxed it for up to about eight steps at one k-point, with the channel's inner planes held, and lined up the two sides by the potentials at their atoms. The insulator's edges are medians over 6 cells of the glass alone, which PET-MAD quenched and r²SCAN relaxed. They are from PBE0 with 1/ε∞ of exact exchange, in one snapshot of PET-MAD's zero-point and 300 K vibrations. The channel's edges are HSE06's at r²SCAN's lattice, with the valence edge raised as spin–orbit coupling raises r²SCAN's. The code is our DFT code, but for the channel's lattice and spin–orbit shift and the glass's ε∞, which are VASP's.", "check_against_measurements": {"summary": "This method failed its check, against internal photoemission from one group on 12 channels and photoemission from seven groups on silicon. Between channels, a change in the insulator's conduction edge over the channel's valence edge was 0.68 eV off (root mean square), where 0.5 was allowed and predicting no change gives 0.70. A change of insulator was 0.69 eV off for electrons, against 0.64, and 0.87 for holes, against 0.92. Without silica, both were about twice as far off as predicting no change. Against internal photoemission, the conduction edges of insulators other than silica lay 0.5 eV too low on silicon, on average, and 0.5 eV too high on germanium. Barriers for holes were 0.7 eV too high on average, and Al₂O₃'s and HfO₂'s on silicon 0.9 to 2.3 eV too high. Nine of the alloy channels weren't compared, SiGe among them. The channel's gap, which the barrier for electrons subtracts, is unchecked, as are the density, the permittivity and the bonds.", "properties": {}}, "caveats": ["The potential feels no long-range field, and it sets where the ions near the interface end up, and so the interface's dipole. Melting eight pairs again in r²SCAN moved their mean barriers by up to 0.7 eV, and the standard errors leave that out.", "A stack has a gap if r²SCAN gives it over 0.3 eV at its one k-point. The others are averaged in, and the mean is unsound if they are the majority.", "By our own rule, a cell is partly crystallised if its cations' strongest Bragg peak is over half a perfect crystal's. Glassy ones have 0.15 to 0.4 of it, and some lie between.", "The hybrid's gaps of these glasses can miss those of real films by about 2 eV either way. Silica's is 9.9 eV against a measured 8.9 (Afanas'ev and Stesmans, 2000)."], "against_photoemission": "This very pair wasn't compared. In the check's MgO on Si, the insulator's conduction edge over the channel's valence edge is 0.80 eV below one group's measured value, and the barrier for holes is 0.31 eV above what follows from that group's gap of the insulator. This design may miss by another amount.", "this_stack": {"electron_barrier_ev": 0.649, "hole_barrier_ev": 3.132, "r2scan_gap_at_one_k_point_ev": 0.859}, "mean_of_all_stacks": {"electron_barrier_ev": 1.052, "hole_barrier_ev": 2.729, "percent_with_a_gap": 90.0}, "partly_crystallised": false, "strongest_bragg_peak_of_the_cations": 0.172, "mean_atom_of_the_channel_faces": {"bonds_to_insulator_anions": 2.062, "bonds_to_insulator_cations": 0.0, "bonds_along_the_face": 0.0, "share_with_under_four_bonds": 0.0}, "largest_force_left_ev_angstrom": 0.105, "quench_ps": 13.8, "structure_from_learned_potential": {"lattice_angstrom": [[10.88, 0.0, 0.0], [0.0, 10.88, 0.0], [0.0, 0.0, 35.37]], "sites_fractional": [["Si", 0.0201, 0.0238, 0.3834], ["Si", 0.2249, 0.2409, 0.3856], ["Si", 0.9787, 0.493, 0.3815], ["Si", 0.2744, 0.7723, 0.3905], ["Si", 0.4636, 0.9978, 0.386], ["Si", 0.7754, 0.2713, 0.3791], ["Si", 0.5352, 0.4922, 0.3874], ["Si", 0.7266, 0.7161, 0.3884], ["Si", 0.1242, 0.382, 0.3456], ["Si", 0.3641, 0.1315, 0.3454], ["Si", 0.1298, 0.8726, 0.349], ["Si", 0.3811, 0.62, 0.3525], ["Si", 0.6296, 0.3717, 0.3422], ["Si", 0.8795, 0.1234, 0.3433], ["Si", 0.6187, 0.8753, 0.3514], ["Si", 0.8687, 0.6317, 0.345], ["Si", 0.0031, 0.2532, 0.3065], ["Si", 0.2468, 0.9984, 0.3076], ["Si", 0.0018, 0.7536, 0.3087], ["Si", 0.2551, 0.5051, 0.3094], ["Si", 0.4974, 0.2478, 0.3072], ["Si", 0.7457, 0.9955, 0.3091], ["Si", 0.4991, 0.748, 0.3103], ["Si", 0.7518, 0.5023, 0.3059], ["Si", 0.125, 0.125, 0.2691], ["Si", 0.375, 0.375, 0.2691], ["Si", 0.125, 0.625, 0.2691], ["Si", 0.375, 0.875, 0.2691], ["Si", 0.625, 0.125, 0.2691], ["Si", 0.875, 0.375, 0.2691], ["Si", 0.625, 0.625, 0.2691], ["Si", 0.875, 0.875, 0.2691], ["Si", 0.0, 0.0, 0.2307], ["Si", 0.25, 0.25, 0.2307], ["Si", 0.0, 0.5, 0.2307], ["Si", 0.25, 0.75, 0.2307], ["Si", 0.5, 0.0, 0.2307], ["Si", 0.75, 0.25, 0.2307], ["Si", 0.5, 0.5, 0.2307], ["Si", 0.75, 0.75, 0.2307], ["Si", 0.125, 0.375, 0.1922], ["Si", 0.375, 0.125, 0.1922], ["Si", 0.125, 0.875, 0.1922], ["Si", 0.375, 0.625, 0.1922], ["Si", 0.625, 0.375, 0.1922], ["Si", 0.875, 0.125, 0.1922], ["Si", 0.625, 0.875, 0.1922], ["Si", 0.875, 0.625, 0.1922], ["Si", 0.0, 0.25, 0.1538], ["Si", 0.25, 0.0, 0.1538], ["Si", 0.0, 0.75, 0.1538], ["Si", 0.25, 0.5, 0.1538], ["Si", 0.5, 0.25, 0.1538], ["Si", 0.75, 0.0, 0.1538], ["Si", 0.5, 0.75, 0.1538], ["Si", 0.75, 0.5, 0.1538], ["Si", 0.125, 0.125, 0.1153], ["Si", 0.375, 0.375, 0.1153], ["Si", 0.125, 0.625, 0.1153], ["Si", 0.375, 0.875, 0.1153], ["Si", 0.625, 0.125, 0.1153], ["Si", 0.875, 0.375, 0.1153], ["Si", 0.625, 0.625, 0.1153], ["Si", 0.875, 0.875, 0.1153], ["Si", 0.9932, 0.0089, 0.0775], ["Si", 0.2449, 0.2577, 0.0766], ["Si", 0.0044, 0.5, 0.0732], ["Si", 0.2544, 0.7465, 0.0773], ["Si", 0.5019, 0.9985, 0.0771], ["Si", 0.7514, 0.2495, 0.0747], ["Si", 0.5016, 0.4957, 0.0767], ["Si", 0.7526, 0.7472, 0.078], ["Si", 0.1375, 0.3819, 0.0305], ["Si", 0.3735, 0.1308, 0.0423], ["Si", 0.1287, 0.8859, 0.0443], ["Si", 0.3734, 0.614, 0.0396], ["Si", 0.6242, 0.3701, 0.0356], ["Si", 0.8717, 0.1265, 0.033], ["Si", 0.6247, 0.8657, 0.0402], ["Si", 0.8757, 0.6296, 0.0365], ["Si", 0.026, 0.2305, 0.9933], ["Si", 0.2378, 0.0225, 0.0052], ["Si", 0.9923, 0.7895, 0.0046], ["Si", 0.2751, 0.4479, 0.9762], ["Si", 0.4758, 0.2512, 0.9988], ["Si", 0.7598, 0.964, 0.9985], ["Si", 0.5153, 0.7211, 0.0027], ["Si", 0.725, 0.5223, 0.9981], ["Mg", 0.4892, 0.8037, 0.5358], ["Mg", 0.0856, 0.5379, 0.8301], ["Ba", 0.0046, 0.5355, 0.9541], ["O", 0.8468, 0.0969, 0.649], ["Mg", 0.8289, 0.9203, 0.6593], ["O", 0.5515, 0.7367, 0.5891], ["O", 0.399, 0.7803, 0.8262], ["O", 0.8084, 0.8374, 0.8058], ["O", 0.8486, 0.0225, 0.5027], ["O", 0.5056, 0.1595, 0.9634], ["O", 0.2233, 0.3968, 0.9351], ["Mg", 0.9967, 0.9682, 0.4758], ["O", 0.1279, 0.5612, 0.5005], ["Ba", 0.2663, 0.634, 0.6915], ["Ba", 0.8412, 0.3347, 0.6175], ["Ba", 0.411, 0.1606, 0.8912], ["Mg", 0.4106, 0.592, 0.8264], ["O", 0.1003, 0.1697, 0.6772], ["O", 0.8607, 0.8619, 0.6048], ["O", 0.9912, 0.2646, 0.9488], ["Mg", 0.497, 0.9627, 0.9518], ["O", 0.1167, 0.3569, 0.8454], ["Mg", 0.3814, 0.8844, 0.7324], ["O", 0.418, 0.5952, 0.8827], ["Mg", 0.5571, 0.4862, 0.8741], ["O", 0.6889, 0.9848, 0.9586], ["O", 0.9225, 0.3602, 0.6884], ["O", 0.6264, 0.6074, 0.3986], ["Ba", 0.8502, 0.4171, 0.8607], ["O", 0.4311, 0.4809, 0.6018], ["O", 0.5017, 0.9487, 0.7674], ["O", 0.7591, 0.5509, 0.6231], ["O", 0.7558, 0.2782, 0.8063], ["O", 0.7369, 0.2242, 0.4209], ["Ba", 0.45, 0.1747, 0.7606], ["Mg", 0.5733, 0.2417, 0.4427], ["Mg", 0.9203, 0.1741, 0.6917], ["O", 0.1212, 0.1322, 0.3949], ["O", 0.6772, 0.0375, 0.5773], ["Mg", 0.9511, 0.9, 0.8326], ["O", 0.995, 0.0694, 0.8175], ["Mg", 0.115, 0.1803, 0.6184], ["Ba", 0.0721, 0.9916, 0.9252], ["O", 0.6073, 0.1851, 0.497], ["O", 0.0156, 0.7988, 0.4878], ["O", 0.8822, 0.8799, 0.9871], ["O", 0.6254, 0.6297, 0.9863], ["O", 0.372, 0.9448, 0.5399], ["Mg", 0.0794, 0.7457, 0.878], ["O", 0.0215, 0.5314, 0.4233], ["O", 0.4985, 0.9267, 0.8941], ["O", 0.2209, 0.8127, 0.7476], ["Mg", 0.9526, 0.1438, 0.5276], ["Ba", 0.7098, 0.9019, 0.744], ["Mg", 0.7087, 0.3202, 0.518], ["O", 0.8776, 0.3797, 0.389], ["O", 0.9055, 0.7878, 0.6885], ["O", 0.2751, 0.5913, 0.964], ["O", 0.5147, 0.4068, 0.4246], ["Mg", 0.4893, 0.9414, 0.8223], ["O", 0.2339, 0.7713, 0.9052], ["O", 0.0778, 0.7579, 0.9685], ["O", 0.4592, 0.7895, 0.9659], ["O", 0.2465, 0.5605, 0.8043], ["Mg", 0.2421, 0.7512, 0.7992], ["Mg", 0.3827, 0.6525, 0.5932], ["O", 0.7355, 0.6422, 0.7518], ["Mg", 0.2772, 0.3771, 0.8119], ["O", 0.0913, 0.1147, 0.4931], ["Mg", 0.1296, 0.1772, 0.8322], ["Mg", 0.129, 0.3035, 0.9003], ["Mg", 0.3952, 0.7823, 0.8825], ["Mg", 0.2684, 0.7746, 0.9601], ["O", 0.2582, 0.2901, 0.4273], ["O", 0.5123, 0.1193, 0.8284], ["Ba", 0.6561, 0.6625, 0.6817], ["Mg", 0.2568, 0.5753, 0.9067], ["Mg", 0.3022, 0.3779, 0.6264], ["O", 0.6905, 0.5934, 0.8545], ["O", 0.6313, 0.8594, 0.5072], ["O", 0.3689, 0.8886, 0.4013], ["O", 0.7807, 0.4674, 0.9593], ["Ba", 0.9687, 0.6794, 0.628], ["O", 0.8853, 0.31, 0.5183], ["O", 0.4389, 0.7628, 0.6953], ["O", 0.7834, 0.7583, 0.4279], ["O", 0.9928, 0.1428, 0.5804], ["O", 0.6539, 0.8794, 0.6565], ["O", 0.403, 0.3735, 0.9829], ["O", 0.0772, 0.5687, 0.8864], ["Ba", 0.1851, 0.7826, 0.538], ["O", 0.3441, 0.0471, 0.7058], ["O", 0.2248, 0.7149, 0.4293], ["Ba", 0.8127, 0.422, 0.7504], ["Mg", 0.858, 0.142, 0.7924], ["O", 0.2449, 0.7159, 0.6213], ["Ba", 0.7181, 0.7965, 0.9004], ["O", 0.3425, 0.3334, 0.5228], ["Ba", 0.7268, 0.2381, 0.9444], ["O", 0.2944, 0.9618, 0.9669], ["Ba", 0.3132, 0.1051, 0.4785], ["O", 0.9378, 0.8538, 0.8862], ["Ba", 0.7215, 0.9822, 0.4391], ["Ba", 0.1226, 0.0432, 0.7467], ["O", 0.9224, 0.5442, 0.8043], ["Ba", 0.9856, 0.2881, 0.4508], ["O", 0.1303, 0.1198, 0.9895], ["Ba", 0.4219, 0.9174, 0.643], ["O", 0.0843, 0.7757, 0.8231], ["Mg", 0.0761, 0.6637, 0.4573], ["O", 0.2743, 0.3753, 0.6821], ["O", 0.1814, 0.1438, 0.8843], ["O", 0.3877, 0.6429, 0.5359], ["Mg", 0.0949, 0.3539, 0.6747], ["O", 0.1087, 0.3742, 0.6184], ["Mg", 0.7657, 0.6595, 0.8078], ["Mg", 0.6184, 0.5567, 0.5901], ["O", 0.5016, 0.0811, 0.4227], ["Mg", 0.2815, 0.1861, 0.6775], ["Mg", 0.6782, 0.8635, 0.6005], ["Mg", 0.6834, 0.0249, 0.5226], ["Ba", 0.799, 0.712, 0.4994], ["Ba", 0.1189, 0.3853, 0.5425], ["O", 0.9563, 0.9915, 0.4229], ["O", 0.2431, 0.2115, 0.7895], ["Mg", 0.5977, 0.2744, 0.8325], ["Ba", 0.9812, 0.7221, 0.7549], ["O", 0.8764, 0.1036, 0.7402], ["O", 0.6255, 0.4482, 0.5455], ["O", 0.3024, 0.1889, 0.6217], ["Mg", 0.8545, 0.0409, 0.5962], ["Mg", 0.4435, 0.465, 0.544], ["Ba", 0.3177, 0.5018, 0.4604], ["O", 0.6308, 0.3258, 0.8851], ["O", 0.4617, 0.4083, 0.8254], ["Ba", 0.4555, 0.1555, 0.5659]]}, "structure_after_r2scan": {"lattice_angstrom": [[10.88, 0.0, 0.0], [0.0, 10.88, 0.0], [0.0, 0.0, 35.37]], "sites_fractional": [["Si", 0.0199, 0.0229, 0.3833], ["Si", 0.2258, 0.2382, 0.385], ["Si", 0.9783, 0.4897, 0.3813], ["Si", 0.2742, 0.7708, 0.3901], ["Si", 0.4639, 0.9948, 0.3849], ["Si", 0.7745, 0.2704, 0.379], ["Si", 0.5351, 0.4935, 0.3868], ["Si", 0.7264, 0.7164, 0.3874], ["Si", 0.1241, 0.3802, 0.3456], ["Si", 0.3647, 0.1301, 0.3449], ["Si", 0.1286, 0.871, 0.3492], ["Si", 0.3806, 0.6188, 0.3527], ["Si", 0.6288, 0.371, 0.3422], ["Si", 0.8792, 0.1227, 0.3435], ["Si", 0.6186, 0.874, 0.351], ["Si", 0.8692, 0.6302, 0.3451], ["Si", 0.0025, 0.2523, 0.3064], ["Si", 0.2458, 0.9974, 0.3075], ["Si", 0.0014, 0.7526, 0.3085], ["Si", 0.2545, 0.5043, 0.3093], ["Si", 0.4972, 0.2474, 0.3069], ["Si", 0.7455, 0.9953, 0.309], ["Si", 0.4984, 0.7469, 0.3102], ["Si", 0.7518, 0.5014, 0.3059], ["Si", 0.125, 0.125, 0.2691], ["Si", 0.375, 0.375, 0.2691], ["Si", 0.125, 0.625, 0.2691], ["Si", 0.375, 0.875, 0.2691], ["Si", 0.625, 0.125, 0.2691], ["Si", 0.875, 0.375, 0.2691], ["Si", 0.625, 0.625, 0.2691], ["Si", 0.875, 0.875, 0.2691], ["Si", 0.0, 0.0, 0.2307], ["Si", 0.25, 0.25, 0.2307], ["Si", 0.0, 0.5, 0.2307], ["Si", 0.25, 0.75, 0.2307], ["Si", 0.5, 0.0, 0.2307], ["Si", 0.75, 0.25, 0.2307], ["Si", 0.5, 0.5, 0.2307], ["Si", 0.75, 0.75, 0.2307], ["Si", 0.125, 0.375, 0.1922], ["Si", 0.375, 0.125, 0.1922], ["Si", 0.125, 0.875, 0.1922], ["Si", 0.375, 0.625, 0.1922], ["Si", 0.625, 0.375, 0.1922], ["Si", 0.875, 0.125, 0.1922], ["Si", 0.625, 0.875, 0.1922], ["Si", 0.875, 0.625, 0.1922], ["Si", 0.0, 0.25, 0.1538], ["Si", 0.25, 0.0, 0.1538], ["Si", 0.0, 0.75, 0.1538], ["Si", 0.25, 0.5, 0.1538], ["Si", 0.5, 0.25, 0.1538], ["Si", 0.75, 0.0, 0.1538], ["Si", 0.5, 0.75, 0.1538], ["Si", 0.75, 0.5, 0.1538], ["Si", 0.125, 0.125, 0.1153], ["Si", 0.375, 0.375, 0.1153], ["Si", 0.125, 0.625, 0.1153], ["Si", 0.375, 0.875, 0.1153], ["Si", 0.625, 0.125, 0.1153], ["Si", 0.875, 0.375, 0.1153], ["Si", 0.625, 0.625, 0.1153], ["Si", 0.875, 0.875, 0.1153], ["Si", 0.994, 0.0072, 0.0774], ["Si", 0.244, 0.2566, 0.077], ["Si", 0.0046, 0.4988, 0.0734], ["Si", 0.2565, 0.7438, 0.0771], ["Si", 0.5017, 0.998, 0.0775], ["Si", 0.7515, 0.249, 0.0748], ["Si", 0.5006, 0.4975, 0.0769], ["Si", 0.7511, 0.7477, 0.0781], ["Si", 0.1344, 0.3764, 0.0307], ["Si", 0.3704, 0.1266, 0.0431], ["Si", 0.1274, 0.8812, 0.0442], ["Si", 0.3642, 0.6026, 0.0382], ["Si", 0.6217, 0.369, 0.0362], ["Si", 0.8681, 0.1211, 0.0332], ["Si", 0.6187, 0.8623, 0.0402], ["Si", 0.8718, 0.6264, 0.0373], ["Si", 0.0221, 0.2249, 0.9945], ["Si", 0.235, 0.0197, 0.0051], ["Si", 0.9866, 0.7853, 0.0053], ["Si", 0.2719, 0.444, 0.9784], ["Si", 0.473, 0.2488, 0.0004], ["Si", 0.7553, 0.9603, 0.9996], ["Si", 0.509, 0.7155, 0.0034], ["Si", 0.721, 0.5205, 0.9981], ["Mg", 0.4872, 0.7966, 0.5357], ["Mg", 0.0749, 0.5349, 0.8322], ["Ba", 0.003, 0.5255, 0.9587], ["O", 0.834, 0.1014, 0.6501], ["Mg", 0.8149, 0.9247, 0.6615], ["O", 0.5494, 0.7319, 0.5895], ["O", 0.3878, 0.7723, 0.8282], ["O", 0.8072, 0.8265, 0.8032], ["O", 0.8469, 0.0196, 0.5032], ["O", 0.5043, 0.1545, 0.9655], ["O", 0.2203, 0.3873, 0.9366], ["Mg", 0.9935, 0.9632, 0.4763], ["O", 0.1292, 0.5582, 0.5], ["Ba", 0.2703, 0.6248, 0.6956], ["Ba", 0.8472, 0.3368, 0.6176], ["Ba", 0.397, 0.1639, 0.8964], ["Mg", 0.4005, 0.5843, 0.8281], ["O", 0.0947, 0.1644, 0.6773], ["O", 0.8532, 0.8648, 0.6077], ["O", 0.9834, 0.2581, 0.9498], ["Mg", 0.4921, 0.9564, 0.9528], ["O", 0.107, 0.3505, 0.848], ["Mg", 0.373, 0.8803, 0.7374], ["O", 0.407, 0.5868, 0.8842], ["Mg", 0.548, 0.4813, 0.8769], ["O", 0.6848, 0.9807, 0.9592], ["O", 0.9228, 0.3612, 0.6899], ["O", 0.6267, 0.6078, 0.3987], ["Ba", 0.8405, 0.4143, 0.8639], ["O", 0.4312, 0.4736, 0.6026], ["O", 0.4906, 0.9462, 0.7732], ["O", 0.763, 0.5533, 0.622], ["O", 0.745, 0.266, 0.809], ["O", 0.7357, 0.2234, 0.4211], ["Ba", 0.4418, 0.1719, 0.7653], ["Mg", 0.5704, 0.2402, 0.4419], ["Mg", 0.9146, 0.174, 0.6924], ["O", 0.1233, 0.1289, 0.395], ["O", 0.6705, 0.0343, 0.5772], ["Mg", 0.9423, 0.8878, 0.8338], ["O", 0.9866, 0.0581, 0.8184], ["Mg", 0.1136, 0.1754, 0.6189], ["Ba", 0.0607, 0.9825, 0.9275], ["O", 0.6055, 0.1801, 0.4965], ["O", 0.0117, 0.7926, 0.4875], ["O", 0.8763, 0.8745, 0.9874], ["O", 0.6216, 0.6277, 0.986], ["O", 0.3671, 0.9352, 0.5368], ["Mg", 0.0663, 0.7366, 0.8814], ["O", 0.0227, 0.5256, 0.4234], ["O", 0.4938, 0.9165, 0.8942], ["O", 0.21, 0.807, 0.7502], ["Mg", 0.9506, 0.14, 0.5282], ["Ba", 0.689, 0.8896, 0.7454], ["Mg", 0.7071, 0.3152, 0.5177], ["O", 0.8759, 0.3786, 0.3894], ["O", 0.8863, 0.7874, 0.6906], ["O", 0.263, 0.5859, 0.9638], ["O", 0.5141, 0.4081, 0.4244], ["Mg", 0.4777, 0.9373, 0.8289], ["O", 0.2237, 0.7654, 0.9062], ["O", 0.0691, 0.7522, 0.9685], ["O", 0.453, 0.7825, 0.9659], ["O", 0.2365, 0.5522, 0.8055], ["Mg", 0.2303, 0.7436, 0.8019], ["Mg", 0.3825, 0.6458, 0.5945], ["O", 0.7232, 0.6286, 0.7529], ["Mg", 0.2651, 0.3701, 0.8149], ["O", 0.0905, 0.1095, 0.4939], ["Mg", 0.1178, 0.1697, 0.8345], ["Mg", 0.1166, 0.296, 0.9037], ["Mg", 0.3862, 0.7726, 0.8846], ["Mg", 0.2615, 0.7684, 0.961], ["O", 0.26, 0.2853, 0.4271], ["O", 0.496, 0.1167, 0.8334], ["Ba", 0.6549, 0.6583, 0.6819], ["Mg", 0.2455, 0.5653, 0.9079], ["Mg", 0.3027, 0.3697, 0.6274], ["O", 0.6804, 0.5896, 0.8564], ["O", 0.6305, 0.8524, 0.5077], ["O", 0.3675, 0.8883, 0.4014], ["O", 0.7762, 0.4675, 0.9587], ["Ba", 0.9663, 0.6878, 0.6311], ["O", 0.8846, 0.3063, 0.5181], ["O", 0.4394, 0.758, 0.7017], ["O", 0.7848, 0.759, 0.4269], ["O", 0.9865, 0.1418, 0.5818], ["O", 0.6419, 0.8788, 0.6573], ["O", 0.4018, 0.3684, 0.9821], ["O", 0.0635, 0.5598, 0.8891], ["Ba", 0.1852, 0.7722, 0.536], ["O", 0.3366, 0.0418, 0.7093], ["O", 0.2253, 0.714, 0.4294], ["Ba", 0.8037, 0.4088, 0.7528], ["Mg", 0.8476, 0.1309, 0.794], ["O", 0.2538, 0.7136, 0.6263], ["Ba", 0.7087, 0.7834, 0.9063], ["O", 0.3408, 0.3278, 0.5235], ["Ba", 0.7235, 0.2336, 0.9468], ["O", 0.2912, 0.9593, 0.9665], ["Ba", 0.3106, 0.0902, 0.4754], ["O", 0.9238, 0.8468, 0.8876], ["Ba", 0.7213, 0.9822, 0.4387], ["Ba", 0.113, 0.0389, 0.7482], ["O", 0.9111, 0.5344, 0.8057], ["Ba", 0.9855, 0.2797, 0.4502], ["O", 0.1296, 0.1178, 0.9888], ["Ba", 0.4113, 0.9079, 0.6468], ["O", 0.0721, 0.7581, 0.8259], ["Mg", 0.0752, 0.6598, 0.4562], ["O", 0.2741, 0.3677, 0.6835], ["O", 0.1685, 0.1361, 0.8866], ["O", 0.3857, 0.6355, 0.5372], ["Mg", 0.0944, 0.3491, 0.6754], ["O", 0.1098, 0.3681, 0.619], ["Mg", 0.7555, 0.6508, 0.8089], ["Mg", 0.6216, 0.5564, 0.589], ["O", 0.5028, 0.0785, 0.4216], ["Mg", 0.2774, 0.1782, 0.6792], ["Mg", 0.671, 0.8628, 0.6013], ["Mg", 0.6815, 0.0191, 0.5225], ["Ba", 0.7944, 0.7036, 0.4969], ["Ba", 0.119, 0.3798, 0.5422], ["O", 0.9566, 0.9937, 0.4234], ["O", 0.2306, 0.2056, 0.7914], ["Mg", 0.5879, 0.2676, 0.8363], ["Ba", 0.969, 0.7132, 0.7557], ["O", 0.8683, 0.1045, 0.7409], ["O", 0.626, 0.448, 0.5444], ["O", 0.3005, 0.1795, 0.6231], ["Mg", 0.8456, 0.0421, 0.5975], ["Mg", 0.4427, 0.4584, 0.5446], ["Ba", 0.3164, 0.4961, 0.4597], ["O", 0.6224, 0.3221, 0.8881], ["O", 0.4508, 0.4008, 0.8274], ["Ba", 0.4462, 0.1426, 0.5644]]}, "definitions": "The barrier for holes is the channel's valence edge less the insulator's, and that for electrons is the insulator's conduction edge less the channel's. By our own rule, the glass's valence edge passes over one filled level for every 20 anions, which in oxides usually puts it 0.2 to 0.7 eV under the highest, and with nitrogen can put it further. Its conduction edge passes over up to as many empty levels that are spread over fewer than ten atoms.", "run_times": ["r²SCAN and HSE06 on the channel's crystal in our DFT code (8 atoms): 26 s on 16 vCPUs (Intel Xeon).", "melt, quench and vibrations of the glass with PET-MAD, 6 runs (110 atoms): 2,483 to 2,905 s each on 4 vCPUs (AMD EPYC).", "r²SCAN relaxation of the glass in our DFT code, 6 runs (110 atoms): 106 to 374 s each on 16 vCPUs (AMD EPYC, Intel Xeon).", "levels of the glass in our DFT code, once with HSE06 and twice with dielectric-dependent PBE0, 6 runs (110 atoms): 576 to 788 s each on 16 vCPUs (AMD EPYC, Intel Xeon).", "melt and quench of the insulator on the channel with PET-MAD, 10 runs (224 atoms): 533 to 1,401 s each on 16 vCPUs (AMD EPYC, Intel Xeon).", "r²SCAN relaxation of the stack in our DFT code, 10 runs (224 atoms): 156 to 349 s each on 16 vCPUs (AMD EPYC, Intel Xeon)."]}